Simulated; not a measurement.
{"formula": "NiCu14Au", "space_group": "Amm2", "property": "relaxed structure and formation energy", "method": {"name": "r²SCAN", "program": "dft", "known_error": "On alloys and other crystals with few anions or none in our tests, it missed measured formation enthalpies by 0.05 eV per atom and volumes by 1.5% on average. Its competing phases and elements may have used any of our builds. Put on one zero, their energies agreed within 0.13 meV per atom in nine of ten, but about one magnetic run in fifty ended in another state."}, "notes": ["A learned potential took the relaxation's first steps, and DFT finished it. No distortion of lower symmetry was looked for, except any that an order of spins or orbitals brings, so the crystal may be unstable against one.", "The values with spin–orbit coupling rest on a further run, with no atom moved. All the others leave it out.", "The hull is built from a list of measured and predicted phases of these elements, in the same method. Most of those were relaxed by a learned potential and then loosely by DFT, which in a few left the potential's cell as it was.", "In our tests the cohesive energies of 22 transition metals missed by 0.4 eV per atom on average, and a compound carries its elements' errors in proportion.", "The states at the Fermi level are averaged over about 0.1 eV.", "A label such as Cu1 counts that element's sites, in the structure's order.", "The formation energy is relative to ferromagnetic fcc Ni, fcc Cu and fcc Au.", "Our list of phases has no other structure of this formula, so none was compared."], "values": {"formation_energy_eV_per_atom": 0.016, "energy_above_hull_meV_per_atom": 27, "cohesive_energy_eV_per_atom": 3.9, "band_gap_eV": 0.0, "states_at_fermi_level_per_eV_per_atom": 0.33, "unenhanced_sommerfeld_coefficient_mJ_per_K2_per_mol_of_atoms": 0.78, "density_g_per_cm3": 10.07, "volume_Å3_per_atom": 11.8, "magnetic_order": "none", "formation_energy_with_spin_orbit_eV_per_atom": 0.012, "band_gap_with_spin_orbit_eV": 0.0, "states_at_fermi_level_with_spin_orbit_per_eV_per_atom": 0.33, "dimensions_of_bonding": 3, "is_polar": true, "nearest_neighbours_Å": {"Cu–Cu": 2.5, "Cu–Au": 2.55, "Ni–Cu": 2.55}, "neighbours": {"Ni": "10 Cu (4 at 2.55, 2 at 2.56 and 4 at 2.58 Å) and 2 Au at 2.56 Å [anticuboctahedron]", "Cu1, Cu2 and Cu6": "12 Cu at 2.50 to 2.58 Å [anticuboctahedron]", "Cu3": "11 Cu at 2.54 to 2.57 Å and 1 Ni at 2.55 Å [cuboctahedron]", "Cu4": "11 Cu at 2.50 to 2.59 Å and 1 Au at 2.62 Å [cuboctahedron]", "Cu5": "2 Ni at 2.55 and 2.56 Å, 2 Au at 2.55 Å and 8 Cu at 2.55 to 2.59 Å [anticuboctahedron]", "Cu7": "10 Cu at 2.50 to 2.62 Å, 1 Ni at 2.58 Å and 1 Au at 2.61 Å [cuboctahedron]", "Au": "10 Cu (4 at 2.55, 4 at 2.61 and 2 at 2.62 Å) and 2 Ni at 2.56 Å [anticuboctahedron]"}, "lowest_mixture_of_other_formulas": [{"formula": "Cu", "share_of_atoms": 0.688}, {"formula": "Cu3Au", "space_group": "Pm-3m", "share_of_atoms": 0.25, "formation_energy_eV_per_atom": -0.041, "structure_is_from": "the Materials Project"}, {"formula": "Ni", "share_of_atoms": 0.062}], "energy_above_that_mixture_meV_per_atom": 27}, "structure": {"cell": {"a": 8.342, "b": 5.126, "c": 8.832}, "sites": [["Ni", "2a", 0, 0, 0], ["Cu", "2b", 0.5, 0, 0.1649], ["Cu", "2b", 0.5, 0, 0.6655], ["Cu", "4c", 0.2493, 0, 0.8329], ["Cu", "4c", 0.2568, 0, 0.3296], ["Cu", "4d", 0, 0.2493, 0.2494], ["Cu", "4e", 0.5, 0.2486, 0.9142], ["Cu", "8f", 0.2557, 0.2448, 0.0831], ["Au", "2a", 0, 0, 0.4997]], "relaxed_in": "r²SCAN", "before_relaxation": {"source": "a calculated one from the Alexandria database", "space_group": "Amm2", "cell": {"a": 8.443, "b": 5.2, "c": 8.967}, "sites": [["Ni", "2a", 0, 0, 0], ["Cu", "2b", 0.5, 0, 0.1658], ["Cu", "2b", 0.5, 0, 0.6664], ["Cu", "4c", 0.2497, 0, 0.8336], ["Cu", "4c", 0.2573, 0, 0.3298], ["Cu", "4d", 0, 0.2496, 0.2493], ["Cu", "4e", 0.5, 0.2488, 0.9152], ["Cu", "8f", 0.2559, 0.2449, 0.0835], ["Au", "2a", 0, 0, 0.4996]]}}, "notes_on_the_results": {"notes": ["No lower state came from starting with parallel or opposed spins."]}, "run_times": {"relaxation_and_ground_state": ["The learned potential PET-OMat, first guess at the structure, which DFT may not use (16 atoms): 6 s on 4 vCPUs (AMD EPYC).", "r²SCAN single point, 3 runs (16 atoms): from 52 s (180 k-points, light settings) to 64 s (48 k-points, spin-polarised) on 4 vCPUs (Intel Xeon), summing to 2.8 min.", "r²SCAN single point, 9 runs: from 26 s (16 atoms, 180 k-points, spin-polarised, light settings) to 1.9 min (32 atoms, 96 k-points, spin-polarised, light settings) on 16 vCPUs, summing to 9.4 min.", "r²SCAN relaxation, 2 runs (16 atoms): 32 s (216 k-points, 6 steps) and 1.9 min (1,200 k-points, 5 steps) on 16 vCPUs (Intel Xeon).", "r²SCAN single point with band energies (16 atoms, 256 k-points, bands at 222 k-points): 56 s on 16 vCPUs (Intel Xeon).", "r²SCAN single point with density of states (16 atoms, 108 k-points, 864-point k-mesh for the density of states): 13 s on 16 vCPUs (AMD EPYC).", "r²SCAN+SOC single point with density of states (16 atoms, 108 k-points, 864-point k-mesh for the density of states): 2.9 min on 16 vCPUs (Intel Xeon).", "Together these used 4.4 vCPU-hours."]}}